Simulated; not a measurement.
{"fragment": "Mo(CO)2", "formula": "MoC2O2", "covered_by": "O*, 20 in the cell, or 11.4 a nm²", "face": "Mo(110)", "about": "Part of a network of reactions for the thermal atomic layer deposition of Mo on itself. The slab was cut from the crystal at rev-vdW-DF2's lattice (a = 3.149 Å), and is 6.7 Å thick, with its lowest 50% of atoms held. In rev-vdW-DF2's tests of this slab with Cl, CO and an adatom, a finer k-mesh than the energies' moved an energy of adsorption by up to 0.03 eV (1.5%), a wider cell (where the site was the same) by 0.02 eV (0.8%), and more held layers by 0.02 eV (0.9%), where the percentages are of those energies' mean size. ", "method": "Plane-wave PAW DFT in our DFT code. rev-vdW-DF2 made the structures and vibrations, from starts that learned potentials proposed, and r²SCAN+rVV10, optB88-vdW and RPBE are single points on those structures. optB88-vdW is close kin to rev-vdW-DF2, so their agreement shows little. RPBE has no dispersion, so it binds large fragments too weakly, to the slab and to each other. A star marks what is adsorbed. Energies are electronic, with no zero-point energy unless they say so. PET-MAD ran with D3 dispersion. The slab is Mo100, with its lowest 50 atoms held, in a cell of 1.75 nm² by 22.5 Å, with a dipole correction. Its k-mesh is 2×2 shifted for structures and 3×3 for energies, which are extrapolated from a Gaussian smearing of 0.2 eV. Each energy had a search for lower electronic states. rev-vdW-DF2's also tested for a magnet, and the other methods have spin only where it found one. In a bond or a structure the slab's atoms are marked (s) and the layer's (l), and z is from the slab's highest atom under the layer alone. Atoms count as bonded within 1.22 times the sum of their covalent radii plus 0.1 Å, and hollows of different stacking aren't told apart. Wavenumbers are with the slab held still, so by the reduced mass the stretch of a bond to one of its atoms is too low, by up to about half where that atom is much the lighter. The layer is held still too, so the stretch of a heavy atom's bond to one of its light atoms can be several times too low. The layer's copies are spectators, and whatever the equation names is added to them. Every structure has that same count, which stay whole on the slab but are arranged anew, and its energy is taken against the layer alone, as its own search arranged it, which needn't be the lowest way. What is added can squeeze the spectators into the rest of a small cell, which can cost more than on a wide face at this coverage. Only a metal atom that is added, bare or in a complex, may bond to spectators, and not if one of its ligands is their like. Any other bond to one counts as another species, and so as another step. Whether such a layer would form, or last at a process's temperature, isn't tested here.", "the_layer_alone_in_rev-vdW-DF2": {"copies_by_their_bonds": {"O to 3 Mo": 16, "O to 4 Mo": 4}}, "known_errors": ["Against 9 binding energies of H, O and small molecules on Ru, Rh and Ir, derived from measurements, the mean absolute error was 0.33 eV (29% of the mean size) in rev-vdW-DF2, 0.49 (43%) in r²SCAN+rVV10, 0.33 (29%) in optB88-vdW and 0.29 (25%) in RPBE. In rev-vdW-DF2, all of them were too strong. RPBE's error is mostly that of NH₃ and two alkanes, which it binds too weakly or not at all. In rev-vdW-DF2, 7 differences between them of over 0.2 eV (0.61 on average) were 25% off, and 100% had the right sign. So rev-vdW-DF2 missed our pass mark (0.2 eV and 25%, with differences under 50% off and 85% right in sign). Trends between faces are barely tested. No measured case had a halogen, a precursor or a large ligand, or was on Mo or a compound.", "In all 26 whole reactions that were checked against tabulated enthalpies (of metal halides, carbonyls and RuO₄), all four methods put the way from the gaseous precursor to the film too far uphill, by a mean 1.6 to 1.9 eV a molecule (47% to 57% of the mean size). Their spread doesn't show this error, and how it's shared among the steps is unknown.", "That check is of clean faces. Among spectators only two values were checked, water's binding among O on Ru and CO's barrier to burning among O on Rh (with 0.44 of a layer, against the measured 0.5), and the mean absolute error was 0.18 eV (20% of the mean size) in rev-vdW-DF2, 0.33 (37%) in r²SCAN+rVV10, 0.18 (21%) in optB88-vdW and 0.27 (30%) in RPBE. These are too few for a pass.", "A lower arrangement may exist. A fragment that is no step's reactant has seldom had such a start.", "Of 161 random states and tops on covered faces, a search twice as long from another seed found one lower by over 0.1 eV for 29 (18%), by 1.12 eV at most, and only a higher one for 25. It found one for 1 of the 2 that had none.", "In 14 random cases with no spin in the narrower cells, VASP's r²SCAN+rVV10 gave the saddles' heights over their two ends within 0.008 eV of this program's on average (1.0% of their mean size), and 0.04 eV at worst."], "search": "The learned potential PET-MAD relaxed 73 starts, and then 32 changes to the lowest. Some were set aside, as it broke up (1 start). Another learned potential relaxed the lowest again. DFT relaxed 4 of the proposed structures.", "reaction": "Mo(solid) + 2 CH4(g) + 2 H2O(g) → Mo(CO)2* + 6 H2(g)", "its_energy_eV": {"covered": {"rev-vdW-DF2": 3.97, "r²SCAN+rVV10": 4.31, "optB88-vdW": 3.67, "RPBE": 5.05, "range": "1.38 eV, 32% of their mean size (0.64 eV without RPBE)", "signs": "agree"}, "clean": {"rev-vdW-DF2": 1.98, "r²SCAN+rVV10": 2.27, "optB88-vdW": 1.87, "RPBE": 3.02}}, "rise_from_the_clean_face_eV": {"rev-vdW-DF2": 2.0, "r²SCAN+rVV10": 2.04, "optB88-vdW": 1.8, "RPBE": 2.03, "range": "0.24 eV, 12% of their mean size (0.24 eV without RPBE)", "signs": "agree"}, "in_rev-vdW-DF2": {"bonded": "Mo to 4 Mo; C to 2 Mo; O to 1 Mo; Mo to a spectator's O (×2)", "bonded_on_the_clean_face": "Mo to 4 Mo; C to 3 Mo (×2); O to 1 Mo (×2)", "bonds_to_the_slab_Å": {"Mo1–Mo(s)": [2.57, 2.6, 3.06, 3.38], "C2–Mo(s)": [2.55, 2.59], "O3–Mo(s)": [2.35]}, "own_bonds_Å": {"Mo1–C2": 1.94, "C2–O3": 1.22, "Mo1–C4": 2.02, "C4–O5": 1.16}, "bader_charge_e": 0.05, "bader_charges_e": {"Mo1": 1.05, "C2": 0.42, "O3": -1.12, "C4": 0.77, "O5": -1.07}, "work_function_eV": {"the_layer_alone": 6.07, "with_it": 5.78}, "wavenumbers_cm-1": "59 85 124 139 164 169 201 388 423 433 472 473 550 1599 1965", "to_the_nearest_spectators_Å": ["Mo1–O(l) 2.20", "Mo1–O(l) 2.36", "O3–O(l) 2.84"], "structure_Å": "Mo1 0.00 0.00 1.98; C2 -1.60 -1.10 2.03; O3 -2.63 -1.72 2.20; C4 0.90 -1.59 2.84; O5 1.33 -2.48 3.44; Mo(s) -0.54 -2.24 -0.03; Mo(s) -1.48 0.24 -0.14; Mo(s) 1.39 0.16 -0.18; Mo(s) 0.42 2.71 0.00; Mo(s) -3.41 -1.97 0.00; O(l) -1.03 1.78 1.22; O(l) 1.60 1.58 1.29; O(l) -4.24 -3.69 0.94"}, "notes": ["Some of the clean face's values are from a cell of another width."], "run_times": ["a search for a fragment's layers with the learned potential PET-MAD (137 atoms): 3,365 s on 16 vCPUs (AMD EPYC).", "anneals by molecular dynamics, and relaxations with a learned potential, and not DFT (120 atoms): 127 s on one shared H100.", "relaxations with a learned potential, and not DFT, 2 runs (120 to 125 atoms): 2 s each on one shared H100.", "rev-vdW-DF2 relaxation of a slab in our DFT code, 8 runs (120 to 125 atoms): 97 to 705 s each on 16 vCPUs (AMD EPYC, Intel Xeon).", "rev-vdW-DF2 single point on a slab in our DFT code, with a search for lower electronic states, 3 runs (120 to 125 atoms): 46 to 531 s each on 16 vCPUs (AMD EPYC).", "a search for a fragment's poses with the learned potential PET-MAD (105 atoms): 721 s on 16 vCPUs (AMD EPYC).", "a search for a fragment's poses among spectators with the learned potential PET-MAD (125 atoms): 372 s on 16 vCPUs (AMD EPYC).", "r²SCAN+rVV10 single point on a slab in our DFT code, with a search for lower electronic states, 2 runs (120 to 125 atoms): 319 to 1,111 s each on 16 vCPUs (AMD EPYC, Intel Xeon).", "optB88-vdW single point on a slab in our DFT code, with a search for lower electronic states, 2 runs (120 to 125 atoms): 115 to 174 s each on 16 vCPUs (AMD EPYC).", "RPBE single point on a slab in our DFT code, with a search for lower electronic states, 2 runs (120 to 125 atoms): 122 to 153 s each on 16 vCPUs (AMD EPYC, Intel Xeon).", "rev-vdW-DF2 force constants of an adsorbate by finite differences in our DFT code (125 atoms): 1,988 s on 16 vCPUs (Intel Xeon)."]}